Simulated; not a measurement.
{"formula": "KSbCl6", "space_group": "C2/c", "property": "lattice thermal conductivity", "of": {"temperature_K": 300}, "method": {"name": "the phonons' Boltzmann equation with three-phonon, four-phonon and isotope scattering, and wave-like tunnelling between branches, on forces from r²SCAN+rVV10", "program": "The DFT code, phono3py 4.13 and FourPhonon 1.3, with our own scripts for the force constants", "known_error": "In our tests near 300 K, some in PBEsol, crystals that were too anharmonic for this method or had imaginary modes came out at 0.3 to 4 times the measured value."}, "notes": ["The crystal is taken as perfectly ordered, and any mixing of its elements on one kind of site, as in a solid solution, would usually lower the conductivity, and greatly if their masses differ widely.", "An element's sites are numbered in the order in which the structure lists them.", "Wavevectors q are in the reciprocal axes of the conventional cell.", "The values leave out spin–orbit coupling.", "The remaining notes are on the crystal's structure and ground state.", "The gap of a halide in r²SCAN+rVV10 is typically 25 to 35% too narrow, by our tests."], "caution": "Some of these results are doubtful; see the notes after them.", "structure": {"cell": {"a": 9.74, "b": 9.008, "c": 10.451, "beta": 90.98}, "sites": [["K", "4e", 0, 0.5242, 0.25], ["Sb", "4c", 0.25, 0.25, 0], ["Cl", "8f", 0.0188, 0.1922, 0.9422], ["Cl", "8f", 0.1962, 0.2286, 0.2223], ["Cl", "8f", 0.1938, 0.4906, 0.5025]], "relaxed_in": "r²SCAN+rVV10", "starting_structure": "a calculated one from the Alexandria database"}, "values": {"conductivity_W_per_m_K": null}, "ground_state": {"method": "r²SCAN+rVV10", "program": "dft", "energy_above_hull_meV_per_atom": 0, "magnetic_order": "none"}, "notes_on_the_results": {"notes": ["The conductivity isn't settled, since at 300 K the calculated widths of its phonons are on average 9.6% of their frequencies, and we trust this perturbation theory only up to 8%. Without four-phonon scattering, whose calculated rates are unsure once they are so high, the mean width would be 5.3%. The fitted force constants give no imaginary phonon.", "The solution itself came to 0.33 W/(m K), as a mean over directions. That and the figures below may be far off, and count as no values. In our tests, crystals that were too anharmonic mostly came out at 0.4 to 0.9 times their measured conductivities, but CuI at 4 times. The force constants were fitted to the forces in 86 randomly displaced supercells, with Born charges found by perturbation theory with r²SCAN.", "By direction, the solution came to 0.39 W/(m K) along a, 0.28 along b and 0.32 along c.", "The heat capacity is 1.35 MJ/(m³ K). In displacements as large as classical thermal motion's, the cubic forces are 19% of the harmonic ones. The strongest bonds set that figure, which says little of a loosely held atom. Over all the modes, most of which carry little heat, the phonons' widths are on average 9.6% of their frequencies, and would be 5.3% without four-phonon scattering. Four-phonon collisions make 32% of the scattering of those that carry the heat.", "Half of the heat is carried by phonons below 21 cm⁻¹, and nine tenths below 128, in a spectrum that reaches 360 and whose widest gap runs from 198 to 270. Half is carried by free paths of over 4.4 nm, in modes that hold 0.85% of the heat capacity. Half is carried by phonons that are faster than 1.4 km/s, and half by those that live longer than 3.4 ps. These medians follow whichever modes still carry the heat, so more scattering can raise them.", "By frequency, in steps of 50 cm⁻¹ from zero, the shares of the heat are 80, 8, 3, 2, 0 and 2%, with 5% above 300. By branch, counted from the lowest at each wavevector, the first 6 carry 25, 23, 18, 6, 4 and 2%, and the other 42 together 22%.", "These are the 8 modes with the largest shares of the heat on this mesh of 490 wavevectors, each with its number of equivalent wavevectors, its frequency, speed and lifetime, and their joint share: branch 3 at q = (0, 0, 1/5), ×2, 17 cm⁻¹, 2.7 km/s, 9.4 ps, 3.1%; branch 3 at q = (1/7, 0, 0), ×2, 13 cm⁻¹, 2.6 km/s, 12 ps, 2.5%; branch 3 at q = (0, 1/7, 0), ×2, 12 cm⁻¹, 2.1 km/s, 15 ps, 2.5%; branch 1 at q = (1/7, 0, 0), ×2, 6 cm⁻¹, 1.6 km/s, 28 ps, 2.2%; branch 2 at q = (1/7, 0, 0), ×2, 9 cm⁻¹, 1.8 km/s, 16 ps, 1.7%; branch 2 at q = (0, 1/7, 1/5), ×4, 14 cm⁻¹, 1.7 km/s, 8.7 ps, 1.7%; branch 1 at q = (0, 1/7, 1/5), ×4, 8 cm⁻¹, 1.4 km/s, 12 ps, 1.6%; branch 2 at q = (0, 1/7, 0), ×2, 10 cm⁻¹, 1.8 km/s, 13 ps, 1.5%. The modes nearest Γ also stand for the longer waves that the mesh misses, so their shares, and those of the lowest frequencies, depend on the mesh. The four-phonon rates are sampled at random, so the lifetime and share of a mode that is scattered mostly that way can be far off.", "It would be 44% higher without four-phonon scattering, 1% higher with one isotope of each element, and the same by relaxation times, which treat every collision as resisting the flow. Tunnelling between modes gives 46% of it, or 0.15 W/(m K), which is left out of the shares of the heat above. Our own correction for the longest sound waves, which phono3py's mesh samples poorly, gives 7% of the conductivity. In grains of 100 nm, whose walls scatter every phonon, it is 0.31 W/(m K), or 94% as much. That includes 0.15 W/(m K) of tunnelling, which was calculated again with the walls' scattering added to the modes' widths. Of the heat in those grains, tunnelling aside, half is carried below 23 cm⁻¹ and nine tenths below 138, and the lowest three branches carry 62%. With tunnelling, the conductivity within such a grain is 0.37 W/(m K) along a, 0.27 along b and 0.31 along c. Tunnelling isn't calculated again for the mean values without four-phonon scattering and with one isotope of each element, but is held at 0.15 W/(m K).", "By the fitted force constants, the lowest optical mode at Γ is 24 cm⁻¹, with 96% of its kinetic energy on Cl (47% on Cl2 and 43% on Cl1); and the lowest mode of the waves that double the cell, at q = (0, 0, 1/2), is 17 cm⁻¹, with 63% of its kinetic energy on Cl (24% on Cl2 and 24% on Cl1), 24% on Sb and 12% on K. Under 40 cm⁻¹ the fit can be off by tens of cm⁻¹, and can hide a weak instability. A mode can be low because its atoms are heavy, so these shares needn't show which atom is held most loosely.", "At 300 K its phonons are strongly damped. Heat then also shifts their frequencies, which is left out, and can change the value by a third or more.", "A separate calculation of its harmonic spectrum, by frozen waves, found no imaginary mode at its own wavevectors.", "The remaining notes are on the crystal's structure and ground state.", "The crystal's relaxation moved far from the starting structure."]}, "run_times": {"this_property": ["Drawing of randomly displaced supercells: 2 s on 4 vCPUs (AMD EPYC).", "r²SCAN+rVV10 single point, 78 runs: from 7 s (48 atoms, 4 k-points) to 35 s (80 atoms, 6 k-points) on 16 vCPUs (Intel Xeon), summing to 17 min.", "r²SCAN+rVV10 single point, 12 runs (48 atoms, 2 k-points): 14 to 22 s each on 4 vCPUs (Intel Xeon), summing to 3.6 min.", "r²SCAN DFPT permittivity and Born charges with their ground state (16 atoms, 32 k-points, further k-points of its own for the field's response): 24 s on 16 vCPUs (Intel Xeon).", "phono3py and FourPhonon, phonon Boltzmann transport with three-phonon scattering and randomly sampled four-phonon processes, after a fit of force constants to given forces (16 atoms, 490 three-phonon q-points): 6.1 min on 16 vCPUs (AMD EPYC).", "Together these used 6.5 vCPU-hours."]}}